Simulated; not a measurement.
{"formula": "Ni3(BO3)2", "space_group": "Pnnm", "property": "relaxed structure and formation energy", "method": {"name": "r²SCAN+U (U = 2.4 eV on Ni)", "program": "dft", "known_error": "On oxides and halides with a U in our tests, it missed measured formation enthalpies by 0.03 eV per atom and volumes by 1% on average. Its competing phases and elements may have used any of our builds. Put on one zero, their energies agreed within 0.13 meV per atom in nine of ten, but about one magnetic run in fifty ended in another state."}, "notes": ["A learned potential took the relaxation's first steps, and DFT finished it. No distortion of lower symmetry was looked for, except any that an order of spins or orbitals brings, so the crystal may be unstable against one.", "The hull is built from a list of measured and predicted phases of these elements, in the same method. Most of those were relaxed by a learned potential and then loosely by DFT, which in a few left the potential's cell as it was.", "The energies of the metals with a U, and of O₂, F₂ and Cl₂, each have a shift that is fitted to measured formation enthalpies.", "A label such as Ni1 counts that element's sites, in the structure's order.", "The formation energy is relative to Ni's fitted energy, α-rhombohedral B and O₂'s fitted energy.", "Our list of phases has no other structure of this formula, so none was compared.", "Its gap is called direct or indirect in the zone of the magnetic cell, which is twice as large as the crystal's primitive cell and folds its bands.", "In our tests on oxides of divalent Mn or Ni, the gap in r²SCAN with a U was mostly too narrow, by up to 1.8 eV.", "r²SCAN+U can choose the wrong magnetic order, or give one to a crystal that really has none."], "values": {"formation_energy_eV_per_atom": -1.902, "energy_above_hull_meV_per_atom": 0, "band_gap_eV": 3.68, "gap_is_direct": false, "least_direct_gap_eV": 3.76, "density_g_per_cm3": 4.86, "volume_Å3_per_atom": 9.13, "magnetic_order": "antiferromagnetic", "kind_of_order_is_decided_in_this_method": true, "net_moment_μB_per_formula_unit": 0.0, "dimensions_of_bonding": 3, "is_polar": false, "nearest_neighbours_Å": {"B–O": 1.37, "Ni–O": 2.03}, "neighbours": {"Ni1": "6 O (2 at 2.07 and 4 at 2.08 Å) [NiO₆ octahedron, angles 68 to 112°]", "Ni2": "6 O (2 at 2.03, 2 at 2.11 and 2 at 2.13 Å) [NiO₆ octahedron, angles 82 to 105°]", "B": "3 O (1 at 1.37 and 2 at 1.39 Å)", "O1": "1 B at 1.37 Å and 3 Ni (1 at 2.07 and 2 at 2.11 Å)", "O2": "1 B at 1.39 Å and 3 Ni (1 at 2.03, 1 at 2.08 and 1 at 2.13 Å)"}, "shortest_distances_of_other_pairs_Å": {"Ni–Ni": 3.05}, "lowest_mixture_of_other_formulas": [{"formula": "Ni2B2O5", "space_group": "P-1", "share_of_atoms": 0.818, "formation_energy_eV_per_atom": -2.037, "structure_is_by_analogy": true}, {"formula": "NiO", "space_group": "Fm-3m", "share_of_atoms": 0.182, "formation_energy_eV_per_atom": -1.234, "structure_is_from": "the Materials Project"}], "energy_above_that_mixture_meV_per_atom": -11}, "measured": ["Measured at an unlisted temperature: a = 4.459 Å, b = 5.396 Å and c = 8.297 Å (Zeitschrift für Kristallographie 166, 129, 1984; COD 9011451). The relaxed volume is 0.6% larger. In the measured cell, the relaxed fractional coordinates put every atom within 0.01 Å of its measured place.", "The measured magnetic order is antiferromagnetic, at 6 K, by neutron diffraction, on a powder (quoted by Pisarev et al., arXiv:1509.00344, 2015).", "The measured Néel temperature is 46 K, by magnetisation measurements, on a single crystal (quoted by Pisarev et al., arXiv:1509.00344, 2015).", "The measured direction of the moments is along the 8.3 Å axis, by magnetisation measurements, on a single crystal (quoted by Pisarev et al., arXiv:1509.00344, 2015).", "A real order can be non-collinear, or repeat over a longer distance than any of the few arrangements that are calculated.", "Measured: volume 9.07 Å³/atom (diffraction)."], "structure": {"cell": {"a": 4.467, "b": 5.408, "c": 8.311}, "sites": [["Ni", "2a", 0, 0, 0], ["Ni", "4f", 0, 0.5, 0.1837], ["B", "4g", 0.4577, 0.254, 0], ["O", "4g", 0.2469, 0.6762, 0], ["O", "8h", 0.2007, 0.7019, 0.3598]], "relaxed_in": "r²SCAN+U (U = 2.4 eV on Ni)", "before_relaxation": {"source": "a measured one from the Crystallography Open Database", "space_group": "Pnnm", "cell": {"a": 4.459, "b": 5.396, "c": 8.297}, "sites": [["Ni", "2a", 0, 0, 0], ["Ni", "4f", 0, 0.5, 0.1843], ["B", "4g", 0.4561, 0.2551, 0], ["O", "4g", 0.2489, 0.6757, 0], ["O", "8h", 0.2012, 0.7011, 0.3601]]}}, "notes_on_the_results": {"notes": ["Through its 6 O, Ni1 shares edges with 4 Ni and 2 B, and corners with 4 Ni (Ni–O–Ni 114°) and 2 B. Through its 6 O, Ni2 shares edges with 3 Ni, and corners with 6 Ni (Ni–O–Ni 114 to 124°) and 6 B. Through its 3 O, B shares an edge with 1 Ni, and corners with 7 Ni.", "The relaxed crystal is itself among the listed phases, one from the Materials Project, and the Materials Project or the COD lists a sample in its space group.", "Occupations of the d shells' natural orbitals, out of 1 for each spin, with U = 2.4 eV on Ni: Ni1, majority 1.00 × 4, 0.99 and minority 1.00, 0.99 × 2, 0.16, 0.14; Ni2, majority 1.00 × 5 and minority 1.00 × 3, 0.14, 0.12."]}, "run_times": {"relaxation_and_ground_state": ["r²SCAN+U single point, 18 runs (22 atoms): from 9 s (48 k-points, light settings) to 24 s (48 k-points, spin-polarised, light settings) on 4 vCPUs (AMD EPYC), summing to 5.3 min.", "r²SCAN+U single point, 14 runs (spin-polarised): from 8 s (44 atoms, 32 k-points, light settings) to 27 s (44 atoms, 120 k-points) on 16 vCPUs (AMD EPYC), summing to 3.3 min.", "r²SCAN+U relaxation (22 atoms, 48 k-points, spin-polarised, 6 steps): 12 s on 16 vCPUs (AMD EPYC).", "r²SCAN+U single point with band energies, 3 runs (44 atoms, 120 k-points, spin-polarised): from 47 s (bands at 39 k-points) to 58 s (bands at 70 k-points) on 16 vCPUs (AMD EPYC), summing to 2.6 min.", "Together these used 2.0 vCPU-hours."]}}